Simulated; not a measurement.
{"formula": "Cs2AgCrCl6", "space_group": "Fm-3m", "property": "band gap", "method": {"name": "HSE06, without phonons or spin–orbit coupling", "program": "dft", "known_error": "In our tests on 44 magnetic insulators of 3d metals, HSE06 missed the measured gap, mostly an edge of absorption, by 0.7 eV on average, and was usually too wide."}, "notes": ["Whether the gap is direct is judged in the zone of the magnetic cell, which is twice as large as the crystal's primitive cell and folds its bands.", "Excitations within a partly filled d shell can absorb light far below this gap.", "The remaining notes are on the crystal's structure and ground state.", "r²SCAN+U+rVV10 can choose the wrong magnetic order, or give one to a crystal that really has none."], "values": {"band_gap_eV": 2.89, "gap_type": "indirect", "least_direct_gap_eV": 3.3, "sizes_of_the_largest_moments_within_atomic_spheres_μB": {"Cr": 2.81}}, "structure": {"cell": {"a": 10.147}, "sites": [["Cs", "8c", 0.25, 0.25, 0.25], ["Ag", "4a", 0, 0, 0], ["Cr", "4b", 0.5, 0.5, 0.5], ["Cl", "24e", 0.2658, 0, 0]], "relaxed_in": "r²SCAN+U+rVV10 (U = 1 eV on Cr)", "starting_structure": "a calculated one from the Alexandria database"}, "ground_state": {"method": "r²SCAN+U+rVV10", "program": "dft", "energy_above_hull_meV_per_atom": 0, "band_gap_eV": 1.92, "magnetic_order": "antiferromagnetic"}, "run_times": {"this_property": ["HSE06 single point with band energies (20 atoms, 18 k-points, bands at 4 k-points, spin-polarised): 63 s on 16 vCPUs (Intel Xeon)."]}}